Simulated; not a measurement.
{"formula": "Tl2CdCl4", "space_group": "Pbam", "property": "effective masses", "method": {"name": "r²SCAN+rVV10 without spin–orbit coupling or phonons, as the bare bands' conductivity masses, averaged over each edge's carriers at 300 K", "program": "The DFT code and BoltzTraP2 26.3.1", "known_error": "Without spin–orbit coupling, masses in compounds of Tl, Pb, Bi, Po or At can be far off, and in our tests on two lead chalcogenides were about four times the measured ones or more."}, "notes": ["A carrier's mass is the harmonic mean over directions.", "The distance to the next band is the least at one k-point, among the states within 0.1 eV of the edge.", "Spin–orbit coupling on its heavy atoms can change the masses markedly.", "Coordinates of k are in the reciprocal axes of the conventional cell.", "The remaining notes are on the crystal's structure and ground state.", "Without spin–orbit coupling, the gap in r²SCAN+rVV10 of a halide of Tl or Pb is typically about 10% too narrow.", "With spin–orbit coupling a gap in r²SCAN+rVV10 is usually too narrow, so it needn't be nearer the real one than the gap without."], "structure": {"cell": {"a": 8.301, "b": 11.776, "c": 4.011}, "sites": [["Tl", "4g", 0.0749, 0.3314, 0], ["Cd", "2b", 0, 0, 0.5], ["Cl", "4g", 0.1896, 0.0708, 0], ["Cl", "4h", 0.1394, 0.8046, 0.5]], "relaxed_in": "r²SCAN+rVV10", "starting_structure": "a calculated one from the Alexandria database"}, "values": {"electron_mass_mₑ": 0.65, "electron_masses_by_direction_mₑ": {"along c": 0.29, "along a": 1.4, "along b": 2.2}, "electron_density_of_states_mass_mₑ": 1.0, "effective_density_of_conduction_states_at_300_K_per_cm3": 2.5e+19, "conduction_bottom_at": "zone-boundary point k = (0, 0, 0.5)", "distance_to_the_next_conduction_band_eV": 0.06, "hole_mass_mₑ": 1.5, "hole_masses_by_direction_mₑ": {"along a": 1.0, "along c": 1.1, "along b": 11}, "hole_density_of_states_mass_mₑ": 3.2, "effective_density_of_valence_states_at_300_K_per_cm3": 1.4e+20, "valence_top_at": "zone-boundary point k = (0, 0, 0.5)", "distance_to_the_next_valence_band_eV": 0.0}, "ground_state": {"method": "r²SCAN+rVV10", "program": "dft", "energy_above_hull_meV_per_atom": 16, "magnetic_order": "none"}, "run_times": {"this_property": ["r²SCAN+rVV10 single point with band energies, 6 runs (14 atoms, 24 k-points): from 11 s (bands at 207 k-points) to 50 s (bands at 320 k-points) on 16 vCPUs, summing to 2.1 min.", "BoltzTraP2, band interpolation and Boltzmann transport (14 atoms, 6 bands, 716 irreducible k-points): 15 s on 4 vCPUs (AMD EPYC).", "Together these used 34 vCPU-minutes."]}}